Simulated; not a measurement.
{"formula": "C12H8Br2CuN2O5", "space_group": "P-1", "property": "Bader charges", "method": {"name": "r²SCAN+rVV10, with Bader's analysis of the density", "program": "our DFT code", "known_error": "In our tests on over 100 crystals, our DFT code's and VASP's mean charges of an element differed by 0.01 e in the median, and by about 0.3 e at most, in perchlorates, where our DFT code's match a calculation with all the electrons."}, "notes": ["Sites are numbered by element in the order of the structure's list, and are given only where an element's atoms differ by 0.05 e or more.", "A Bader charge is not an oxidation state: in a salt it's usually smaller, and in an alloy it also counts how the atoms share the space.", "Our own script averages the atoms' charges, and gives any maximum of the density on a bond between two like atoms of a non-metal or metalloid to those atoms.", "The remaining notes are on the crystal's structure and ground state.", "r²SCAN binds monovalent Cu in oxides too weakly against divalent Cu and the metal, by about 0.1 eV for each Cu atom in our test against measurement. So it makes Cu₂O unstable against CuO and Cu, though the real one is stable.", "Without a U, the gap in r²SCAN+rVV10 of a compound with moments on an open d shell can be several times too narrow.", "r²SCAN+rVV10 can choose the wrong magnetic order, or give one to a crystal that really has none."], "caution": "The crystal's structure or ground state is in some doubt; see the notes after the results.", "structure": {"cell": {"a": 6.765, "b": 8.934, "c": 11.436, "alpha": 87.28, "beta": 84.48, "gamma": 76}, "sites": [["N", "2i", 0.1168, 0.3037, 0.3347], ["N", "2i", 0.2585, 0.0631, 0.1259], ["H", "2i", 0.1068, 0.7938, 0.4079], ["H", "2i", 0.1521, 0.4727, 0.8981], ["H", "2i", 0.1506, 0.3254, 0.668], ["H", "2i", 0.2675, 0.5385, 0.7855], ["H", "2i", 0.2479, 0.8871, 0.874], ["H", "2i", 0.3761, 0.6522, 0.0007], ["H", "2i", 0.3877, 0.4317, 0.5227], ["H", "2i", 0.4448, 0.6929, 0.207], ["Cu", "2i", 0.133, 0.2984, 0.1616], ["C", "2i", -0.0055, 0.2459, 0.4123], ["C", "2i", -0.0026, 0.2545, 0.533], ["C", "2i", 0.1409, 0.3219, 0.574], ["C", "2i", 0.1668, 0.185, 0.9386], ["C", "2i", 0.232, 0.0409, 0.0128], ["C", "2i", 0.255, 0.3708, 0.3749], ["C", "2i", 0.2728, 0.8962, 0.9651], ["C", "2i", 0.2728, 0.3799, 0.4935], ["C", "2i", 0.3367, 0.9385, 0.1893], ["C", "2i", 0.3447, 0.7671, 0.0353], ["C", "2i", 0.3809, 0.7886, 0.1497], ["C", "2i", 0.3918, 0.4295, 0.2812], ["O", "2i", 0.1531, 0.5647, 0.8476], ["O", "2i", 0.1451, 0.3125, 0.9929], ["O", "2i", 0.1455, 0.1761, 0.8342], ["O", "2i", 0.3605, 0.4127, 0.176], ["O", "2i", 0.4745, 0.5104, 0.6862], ["Br", "2i", 0.1761, 0.8662, 0.6466], ["Br", "2i", 0.4069, 0.9626, 0.343]], "relaxed_in": "r²SCAN+rVV10", "starting_structure": "a measured one from the Crystallography Open Database"}, "values": {"mean_charges_e": {"N": -1.32, "H": 0.26, "Cu": 1.21, "C": 0.47, "O": -1.24, "Br": -0.04}, "charges_of_unlike_sites_e": {"H1": 0.11, "H2": 0.64, "H3": 0.15, "H4": 0.65, "H5": 0.11, "H6": 0.14, "H7": 0.15, "H8": 0.15, "C1": 0.52, "C2": 0.03, "C3": -0.02, "C4": 1.75, "C5": 0.48, "C6": 0.48, "C7": 0.0, "C8": 0.0, "C9": 0.53, "C10": 0.01, "C11": 0.04, "C12": 1.77, "O1": -1.25, "O2": -1.2, "O3": -1.23, "O4": -1.23, "O5": -1.26}, "mean_basin_volumes_Å3": {"N": 12.3, "H": 4.7, "Cu": 10.7, "C": 9.0, "O": 17.0, "Br": 32.7}}, "ground_state": {"method": "r²SCAN+rVV10", "program": "our DFT code", "energy_above_hull_meV_per_atom": 265, "magnetic_order": "antiferromagnetic", "kind_of_order_is_decided_in_this_method": false}, "notes_on_the_results": {"notes": ["The remaining notes are on the crystal's structure and ground state.", "Its volume ends 5% smaller than in the measured structure from which it began. The calculation leaves out thermal and zero-point expansion.", "The magnetic order is undecided, since the lowest states are too close to rank with confidence.", "The gap depends on the order: in r²SCAN+rVV10 and on the same k-points, another state, with a net moment of 1.0 μB per formula unit, has a gap that is 0.06 eV narrower."]}, "run_times": {"this_property": ["Our DFT code, r²SCAN+rVV10 single point with Bader charges (60 atoms, 72 k-points, spin-polarised): 6.3 min on 16 vCPUs (Intel Xeon)."]}}